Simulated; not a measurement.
{"formula": "Mn2(AsO4)(OH)", "space_group": "Pnnm", "property": "lattice thermal conductivity", "of": {"temperature_K": 300}, "method": {"name": "the phonons' Boltzmann equation with three-phonon, four-phonon and isotope scattering but none by spins, and wave-like tunnelling between branches, on forces from r²SCAN+U", "program": "The DFT code, and phono3py 4.13, with our own scripts for the force constants, the four-phonon rates and the isotopes' scattering", "known_error": "In our test of r²SCAN near 300 K on 44 crystals that are bonded in three dimensions, it lay typically 13% above single crystals' measured values and 50% above polycrystals', and one in ten was off by a factor of 2. None of those was a metal or a magnet, or held hydrogen. Our first tests had four-phonon rates from the quartic constants alone. With this record's method, on r²SCAN's or r²SCAN+rVV10's forces from the DFT code, 68 crystals' conductivities near 300 K lay a median of 12% above their measured values, and missed them by a factor of 1.3 on average. Most of those have no molecular ion."}, "notes": ["The conductivity is a mean over directions, for the perfect lattice as it is at 0 K, whether or not that survives to this temperature.", "The force constants were fitted to the forces in 20 randomly displaced supercells, with Born charges found by perturbation theory with PBEsol+U, on the crystal as relaxed in that, with a U of 3.9 eV on Mn.", "The strongest bonds set the cubic forces' share, which says little of a loosely held atom.", "The carriers' medians are weighted by the heat that each mode carries, and that of the free path needn't be the product of the other two. These medians follow whichever modes still carry the heat, so more scattering can raise them.", "Branches are counted from the lowest at each wavevector.", "The phonons' mesh has 125 wavevectors, and a listed mode's share of the heat is that of all its equivalent wavevectors together. The modes nearest Γ also stand for the longer waves that the mesh misses, so their shares, and those of the lowest frequencies, depend on the mesh.", "Tunnelling between branches is in the conductivity, and is left out of the shares of the heat and of the medians.", "Hydrogen's zero-point motion is large, and its effect on the force constants is left out. In our test, r²SCAN gave LiH 1.5 times its measured conductivity, and NaH 3 times a pressed pellet's.", "An element's sites are numbered in the order in which the structure lists them.", "The heat capacity and the diffusivity too are the vibrations' alone.", "Wavevectors q are in the reciprocal axes of the conventional cell.", "The remaining notes are on the crystal's structure and ground state.", "In our tests on oxides of divalent Mn or Ni, the gap in r²SCAN with a U was mostly too narrow, by up to 1.8 eV.", "r²SCAN+U can choose the wrong magnetic order, or give one to a crystal that really has none."], "caution": "The crystal's structure or ground state is in some doubt; see the notes after the results.", "structure": {"cell": {"a": 8.536, "b": 8.728, "c": 6.33}, "sites": [["Mn", "4e", 0, 0, 0.2481], ["Mn", "4g", 0.1422, 0.3672, 0], ["H", "4g", 0.2168, 0.0827, 0], ["As", "4g", 0.2452, 0.7451, 0], ["O", "4g", 0.1043, 0.609, 0], ["O", "4g", 0.1136, 0.128, 0], ["O", "4g", 0.4172, 0.6471, 0], ["O", "8h", 0.2249, 0.8592, 0.2154]], "relaxed_in": "r²SCAN+U (U = 1.7 eV on Mn)", "starting_structure": "a measured one from the Crystallography Open Database"}, "values": {"conductivity_W_per_m_K": 2.5, "conductivity_by_axis_W_per_m_K": {"a": 1.9, "b": 3.2, "c": 2.4}, "isotopically_pure_conductivity_W_per_m_K": 2.5, "conductivity_in_100_nm_grains_W_per_m_K": 2.0, "conductivity_by_axis_within_one_100_nm_grain_W_per_m_K": {"a": 1.5, "b": 2.6, "c": 1.9}, "frequency_below_which_heat_is_carried_in_100_nm_grains_cm-1": {"50%": 59, "90%": 157}, "percent_of_heat_by_the_lowest_three_branches_in_100_nm_grains": 57, "lattice_thermal_diffusivity_mm2_per_s": 1.1, "isochoric_heat_capacity_MJ_per_m3_K": 2.27, "heat_carriers": {"median_free_path_nm": 21, "median_speed_km_per_s": 2.4, "median_lifetime_ps": 7.5, "percent_of_heat_capacity_that_carries_half_the_heat": 0.93}, "frequency_below_which_heat_is_carried_cm-1": {"50%": 52, "90%": 142}, "percent_of_heat_by_frequency_cm-1": {"0 to 40": 36, "40 to 60": 25, "60 to 80": 14, "80 to 100": 6, "100 to 120": 5, "120 to 140": 3, "140 to 160": 3, "160 to 180": 2, "180 to 200": 1, "over 200": 5}, "percent_of_heat_by_branch": {"1": 30, "2": 26, "3": 9, "4": 11, "5": 2, "6": 1, "7 to 108": 22}, "modes_that_carry_the_most_heat": [{"branch": 2, "at": "q = (0, 0, 1/5)", "equivalent_wavevectors": 2, "frequency_cm-1": 30, "speed_km_per_s": 2.8, "lifetime_ps": 32, "percent_of_heat": 3.8}, {"branch": 1, "at": "q = (0, 1/5, 0)", "equivalent_wavevectors": 2, "frequency_cm-1": 21, "speed_km_per_s": 2.7, "lifetime_ps": 48, "percent_of_heat": 3.6}, {"branch": 3, "at": "q = (0, 1/5, 0)", "equivalent_wavevectors": 2, "frequency_cm-1": 47, "speed_km_per_s": 5.6, "lifetime_ps": 10, "percent_of_heat": 3.3}, {"branch": 1, "at": "q = (1/5, 1/5, 0)", "equivalent_wavevectors": 4, "frequency_cm-1": 28, "speed_km_per_s": 2.5, "lifetime_ps": 26, "percent_of_heat": 3.1}, {"branch": 2, "at": "q = (1/5, 1/5, 0)", "equivalent_wavevectors": 4, "frequency_cm-1": 29, "speed_km_per_s": 2.7, "lifetime_ps": 23, "percent_of_heat": 3.1}, {"branch": 1, "at": "q = (1/5, 1/5, 1/5)", "equivalent_wavevectors": 8, "frequency_cm-1": 37, "speed_km_per_s": 2.4, "lifetime_ps": 13, "percent_of_heat": 3.0}, {"branch": 2, "at": "q = (0, 1/5, 1/5)", "equivalent_wavevectors": 4, "frequency_cm-1": 39, "speed_km_per_s": 2.7, "lifetime_ps": 17, "percent_of_heat": 2.9}, {"branch": 1, "at": "q = (1/5, 0, 1/5)", "equivalent_wavevectors": 4, "frequency_cm-1": 30, "speed_km_per_s": 2.2, "lifetime_ps": 24, "percent_of_heat": 2.7}], "heat_capacity_weighted_anharmonic_linewidth_percent_of_frequency": 3.2, "cubic_forces_at_classical_thermal_displacements_percent_of_harmonic": 17, "four_phonon_percent_of_heat_carrying_phonons_scattering": 13, "tunnelling_percent_of_conductivity": 16}, "ground_state": {"method": "r²SCAN+U", "program": "dft", "energy_above_hull_meV_per_atom": 0, "magnetic_order": "antiferromagnetic"}, "notes_on_the_results": {"notes": ["The isotopes' scattering is by Tamura's formula, with each atom's density of modes from our own sum over 9,259 wavevectors, in place of phono3py's widths.", "The four-phonon rates are our own sum of the golden rule. Beside the quartic constants, their amplitude has the cubic ones in second order, which cancel much of the quartic term where stiff bonds swing.", "Resonances, which the three-phonon rates already count, are subtracted from the four-phonon ones, and a rate that then falls below zero is set to zero.", "The forces are those of the antiferromagnetic state that was calculated, at 0 K. Its spins then have less symmetry than the crystal, so the fit averages the force constants over their domains, and misses the harmonic forces by 0.8%. Heat that the spins carry is left out, and so is their scattering of phonons. That scattering would lower the lattice's part, above all where the spins are disordered. In our test at 300 K, MnF₂, MnO and MnTe, and NiO and Fe₂O₃ with a U, came out at 0.7 to 1.4 times their measured conductivities, but Cr₂O₃ at 3.4 times.", "The conductivity would be 14% higher without four-phonon scattering, and unchanged in the relaxation-time approximation.", "Our own correction for the longest sound waves, which phono3py's mesh samples poorly, gives 15% of the conductivity.", "The grains' walls are taken to scatter every phonon. The conductivity in grains includes 0.39 W/(m K) of tunnelling, which was calculated again with the walls' scattering added to the modes' widths. The values by axis within one grain include tunnelling.", "Tunnelling isn't calculated again for the mean values without four-phonon scattering and with one isotope of each element, but is held at 0.39 W/(m K).", "By the fitted force constants, the lowest optical mode at Γ is 52 cm⁻¹, with 58% of its kinetic energy on O (38% on O1 and 18% on O4), 27% on As and 15% on Mn; and the lowest mode of the waves that double the cell, at q = (1/2, 0, 0), is 43 cm⁻¹, moving the atoms mostly along c, with 35% of its kinetic energy on O (18% on O1 and 11% on O4), 34% on Mn (22% on Mn2 and 12% on Mn1) and 31% on As. A mode can be low because its atoms are heavy, so these shares needn't show which atom is held most loosely.", "A separate calculation of its harmonic spectrum, by frozen waves, found no imaginary mode at its own wavevectors.", "The remaining notes are on the crystal's structure and ground state.", "In rougher runs, whose k-points may differ, another magnetic order lies only 3.0 meV per Mn above the one that is given, and has a gap in r²SCAN+U that is about 0.3 eV narrower."]}, "run_times": {"this_property": ["Drawing of randomly displaced supercells: 6 s on 4 vCPUs (AMD EPYC).", "r²SCAN+U single point, 24 runs (spin-polarised): from 67 s (216 atoms, 2 k-points) to 5.2 min (360 atoms, 2 k-points) on 16 vCPUs (Intel Xeon), summing to 68 min.", "PBEsol+U single point, 2 runs (72 atoms, spin-polarised): 22 s (16 k-points) and 33 s (48 k-points) on 16 vCPUs (Intel Xeon).", "PBEsol+U relaxation (72 atoms, 16 k-points, spin-polarised, 6 steps): 33 s on 16 vCPUs (Intel Xeon).", "PBEsol+U single point with band energies, 2 runs (72 atoms, 48 k-points, spin-polarised): 95 s (bands at 10 k-points) and 1.7 min (bands at 50 k-points) on 16 vCPUs.", "PBEsol+U DFPT permittivity and Born charges with their ground state (72 atoms, 24 k-points, further k-points of its own for the field's response, spin-polarised): 24 min on 16 vCPUs (Intel Xeon).", "phono3py and our own script, phonon Boltzmann transport with three-phonon scattering and randomly sampled four-phonon processes, after a fit of force constants to given forces (36 atoms, 125 three-phonon q-points): 33 min on 16 vCPUs (AMD EPYC).", "Together these used 35 vCPU-hours."]}}